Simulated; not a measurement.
{"formula": "CrSnSe3", "space_group": "P2_1/m", "property": "plasma frequency and Fermi velocity", "method": {"name": "r²SCAN+rVV10", "program": "The DFT code and BoltzTraP2 26.3.1", "known_error": "In our tests on 28 metals, its plasma frequencies missed the measured ones by 13% in the median and were mostly too high, most of all in the magnets Fe and FeSn, at 1.7 and 2.6 times the measured."}, "notes": ["BoltzTraP2 interpolated the bands from 639 irreducible k-points. The sums over the Fermi surface are at 300 K, without spin–orbit coupling. The plasma frequency is Drude's, unscreened. All electrons are taken to have one mean free path λ, which isn't calculated. Correlations that make electrons heavier are left out.", "These are the figures of the magnetic order that is given, and can change much with that order.", "The remaining notes are on the crystal's structure and ground state.", "Without a U, r²SCAN+rVV10 can turn an insulating sulfide or selenide with moments into a metal, as r²SCAN did GaV₄S₈ in our tests, though most such metals had no gap in HSE06 either.", "r²SCAN+rVV10 can give a metal moments that are too large, or that the real one lacks, and can choose the wrong order."], "caution": "Some of these results are doubtful; see the notes after them.", "structure": {"cell": {"a": 6.701, "b": 3.796, "c": 9.208, "beta": 89.25}, "sites": [["Cr", "2e", 0.0767, 0.25, 0.3313], ["Sn", "2e", 0.4257, 0.25, 0.7038], ["Se", "2e", 0.0627, 0.25, 0.8197], ["Se", "2e", 0.3756, 0.25, 0.1579], ["Se", "2e", 0.7732, 0.25, 0.5095]], "relaxed_in": "r²SCAN+rVV10", "starting_structure": "a calculated one from the Alexandria database"}, "values": {"plasma_frequency_eV": 1.03, "rms_fermi_velocity_1e5_m_per_s": 2.35, "resistivity_times_mean_free_path_1e-16_ohm_m2": 114, "lowest_plasma_frequency_eV": 0.78, "highest_plasma_frequency_eV": 1.19, "resistivity_times_mean_free_path_along_best_axis_1e-16_ohm_m2": 85.6, "resistivity_times_mean_free_path_along_worst_axis_1e-16_ohm_m2": 176}, "ground_state": {"method": "r²SCAN+rVV10", "program": "dft", "energy_above_hull_meV_per_atom": 39, "magnetic_order": "antiferromagnetic"}, "notes_on_the_results": {"notes": ["The plasma frequency is 1.19 eV at 26° from a, 1.06 along b and 0.78 at 10° from [10−1], with a root mean square of 1.03. On their own k-mesh, these sums have 0.17 states per eV and atom at the Fermi level.", "The resistivity times λ is 85.6 × 10⁻¹⁶ Ω m² at 20° from [101], 111 along b and 176 at 2° from [10−1], with a harmonic mean of 114.", "In this method it has few carriers, whose number rests on a slight overlap of the bands, so these figures are only rough."]}, "run_times": {"this_property": ["r²SCAN+rVV10 single point with band energies, 5 runs (10 atoms, 396 k-points, spin-polarised): from 44 s (bands at 92 k-points) to 2.1 min (bands at 639 k-points) on 16 vCPUs (AMD EPYC), summing to 7.3 min.", "BoltzTraP2, band interpolation and Boltzmann transport, 3 runs (10 atoms, 4 bands): from 2 s (234 irreducible k-points) to 4 s (639 irreducible k-points) on 4 vCPUs (AMD EPYC), summing to 9 s.", "Together these used 2.0 vCPU-hours."]}}